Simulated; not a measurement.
{"formula": "V2Mo5", "space_group": "C2/m", "property": "Bader charges", "method": {"name": "r²SCAN, with Bader's analysis of the density", "program": "our DFT code", "known_error": "In our tests on over 100 crystals, our DFT code's and VASP's mean charges of an element differed by 0.01 e in the median, and by about 0.3 e at most, in perchlorates, where our DFT code's match a calculation with all the electrons."}, "notes": ["Sites are numbered by element in the order of the structure's list, and are given only where an element's atoms differ by 0.05 e or more.", "A Bader charge is not an oxidation state: in a salt it's usually smaller, and in an alloy it also counts how the atoms share the space.", "Our own script averages the atoms' charges, and gives any maximum of the density on a bond between two like atoms of a non-metal or metalloid to those atoms.", "Electrons between the atoms, as in an electride, count as an atom's unless the density has a maximum there."], "values": {"mean_charges_e": {"V": 0.7, "Mo": -0.28}, "charges_of_unlike_sites_e": {"Mo1": -0.3, "Mo2": -0.35, "Mo3": -0.21}, "mean_basin_volumes_Å3": {"V": 10.8, "Mo": 16.5}}, "structure": {"cell": {"a": 9.796, "b": 3.102, "c": 6.929, "beta": 98.04}, "sites": [["V", "4i", 0.4293, 0, 0.2873], ["Mo", "2a", 0, 0, 0], ["Mo", "4i", 0.1418, 0, 0.4297], ["Mo", "4i", 0.2858, 0, 0.8565]], "relaxed_in": "r²SCAN", "starting_structure": "a calculated one from the Alexandria database"}, "ground_state": {"method": "r²SCAN", "program": "our DFT code", "energy_above_hull_meV_per_atom": 2, "magnetic_order": "none"}, "run_times": {"this_property": ["Our DFT code, r²SCAN single point with Bader charges (7 atoms, 960 k-points): 16 s on 16 vCPUs (AMD EPYC)."]}}